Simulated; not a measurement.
{"formula": "WTe2", "space_group": "P6_3/mmc", "property": "point defect", "of": {"defect": "Mo on W's site"}, "method": {"name": "HSE06 supercell at one k-point, with the atoms held where r²SCAN+rVV10 left them after a search in PBEsol, and corrected for its size", "program": "VASP 6.6.1, with our DFT code for the band gap and the permittivities, and pydefect 0.10.1 for the correction", "known_error": "Twelve levels of V to Ni in five semiconductors, none an oxide or halide, lay 0.2 eV too near the valence band on average and up to 0.75; those tests had no 4d or 5d guest."}, "notes": ["Charges from +2 to 0 were calculated, in a supercell of 54 atoms whose images lie 10.6 Å apart. There, at one mean-value k-point, away from Γ, VASP relaxed ten defect structures with PBEsol, and then, with r²SCAN+rVV10, the best at each charge that the defect held. A relaxation stops, often at its first step in the second functional, once it is predicted to gain under 4 meV more in the first or 8 meV in the second, and that gain is counted. One that runs out of steps may have up to 50 meV left. The size correction (after Kumagai and Oba) uses a static permittivity of 8.3 to 18.5 by axis.", "VASP then ran HSE06 on one of the defect's structures and on the perfect cell, with the atoms held. Those are the states that were stable in r²SCAN or might become so, with any other spin that lay lowest in PBEsol but that neither of the two could hold, and the hybrid hasn't tested any other charge. The valence-band top is the perfect cell's highest level, moved by r²SCAN's step from its k-point to the true top, and the gap of 1.2 eV is HSE06's by our DFT code. These values leave out spin–orbit coupling, which narrows the ground state's gap by 0.19 eV.", "Each charge's spin was chosen at a k-point that splits degenerate levels, and in PBEsol unless another came close there, so a higher one may be the true one. Only the nearest neighbours are listed, so longer bonds may be left out.", "The remaining notes are on the crystal's structure and ground state.", "A real form can lie above another if it is made at high pressure or temperature. DFT can also misrank two forms, as r²SCAN puts rutile above anatase, and hcp Co above bcc.", "Without spin–orbit coupling, a narrow gap in r²SCAN+rVV10 of a compound of Sb, Te, Hg or Tl can be too wide as well as too narrow.", "With spin–orbit coupling a gap in r²SCAN+rVV10 is usually too narrow, so it needn't be nearer the real one than the gap without."], "caution": "Some of these results are doubtful; see the notes after them.", "values": {"host_band_gap_eV": 1.24, "stable_charges": [0], "further_charges_may_be_stable": true, "transition_levels": []}, "structure": {"cell": {"a": 3.539, "c": 14.212}, "sites": [["W", "2c", "1/3", "2/3", 0.25], ["Te", "4f", "1/3", "2/3", 0.6234]], "relaxed_in": "r²SCAN+rVV10", "starting_structure": "a calculated one from the Materials Project"}, "ground_state": {"method": "r²SCAN+rVV10", "program": "our DFT code", "energy_above_hull_meV_per_atom": 30, "magnetic_order": "none"}, "notes_on_the_results": {"notes": ["The defect is neutral at every Fermi level, with no level found in the gap. No positive state was found to be stable in the gap. No negative state was found to be stable in the gap.", "Counting from the valence-band top, the study from r²SCAN+rVV10's energies, in the same gap, has no level in the gap.", "At a charge of 0, it has 6 Te at 2.72 Å, where W had 6 Te at 2.72 Å.", "Where Mo has a partly filled d or f shell, its levels are less sure, since its structures and spins come from semilocal functionals, and a hybrid too can misplace such a shell. No run was made at a negative charge, since the search stops where PBEsol shows no level of the defect's own for more electrons, so such a state isn't ruled out.", "The remaining notes are on the crystal's structure and ground state.", "The crystal lies 30 meV per atom above another structure of this formula, one from the Materials Project in space group Pmn2_1."]}, "run_times": {"this_property": ["Our DFT code, r²SCAN single point, 2 runs (6 atoms): 4 s (98 k-points) and 4 s (363 k-points) on 4 vCPUs (AMD EPYC 9R45).", "Our DFT code, r²SCAN single point with band energies, 4 runs (6 atoms): from 4 s (98 k-points, bands at 24 k-points) to 9 s (128 k-points, bands at 4 k-points) on 4 vCPUs, summing to 25 s.", "Our DFT code, HSE06 single point with band energies (6 atoms, 128 k-points, bands at 2 k-points): 77 s on 16 vCPUs (Intel Xeon).", "Our DFT code, r²SCAN DFPT Γ-point phonons, permittivity and Born charges with their ground state (6 atoms, 243 k-points, further k-points of its own for the field's response): 71 s on 4 vCPUs (AMD EPYC 9R45).", "pydefect, finite-size charge corrections, 5 runs: 2 to 4 s each on 4 vCPUs (Intel Xeon), summing to 13 s.", "Its runs, timed or not, include those on the perfect crystal, and the semilocal search for the defect's structures."]}}